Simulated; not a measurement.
{"formula": "Cu2MgSiTeSe3", "space_group": "Cm", "property": "surface energy and band edges", "of": {"face": "(1 1 -1)", "terminations": ["half a plane of Mg, with Se at 0.88 Å beneath it as cut", "half a plane of Mg, with Se at 0.60 Å beneath it as cut"]}, "method": {"name": "r²SCAN on a slab, with HSE06 for the band edges that are marked so", "program": "dft", "known_error": "In our tests on ten faces, ionisation energies were on average 0.4 eV off in HSE06 and 0.8 in r²SCAN, and up to 1.1 and 1.7 too low (MgO), and seven faces' affinities 0.3 and 0.4 eV off on average, and up to 0.9 and 1.2; the surface energy is untested."}, "notes": ["The cut leaves half of one plane on each side, and a face that ends in a whole plane can have very different values.", "The slab's two sides differ, so its energy and stress are their means, and any pair of numbers is in the order of the terminations.", "The slab is bare and stoichiometric. A learned potential (PET-OMat) chose its cut and starting positions, from which r²SCAN relaxed it, with its middle held. A reconstruction may have been missed.", "The values leave out spin–orbit coupling.", "The remaining notes are on the crystal's structure and ground state.", "r²SCAN puts Cu's and Ag's filled d levels too high, so such a compound's gap is typically 0.6 to 1.1 eV too narrow, and can close."], "caution": "Some of these results are doubtful; see the notes after them.", "values": {"mean_surface_energy_J_per_m2": 0.45, "ionisation_energy_eV": [4.98, 5.2], "electron_affinity_eV": [3.85, 4.08], "ionisation_energy_hse06_eV": [5.52, 5.75], "electron_affinity_hse06_eV": [3.74, 3.97], "mean_tensile_surface_stress_averaged_over_directions_N_per_m": 0.1, "outer_atoms_move_out_from_slab_middle_A": [{"Mg": -1.8}, {"Mg": -1.52}]}, "structure": {"cell": {"a": 8.221, "b": 8.182, "c": 6.846, "beta": 125.95}, "sites": [["Cu", "4b", 0, 0.2374, 0], ["Mg", "2a", 0.4959, 0, 0.4671], ["Si", "2a", 0.9797, 0, 0.4823], ["Te", "2a", 0.3571, 0, 0.7535], ["Se", "2a", 0.885, 0, 0.7397], ["Se", "4b", 0.3611, 0.2746, 0.2292]], "relaxed_in": "r²SCAN", "starting_structure": "a calculated one from the Open Quantum Materials Database", "slab": {"atoms": 64, "thickness_A": 20.5, "surface_cell": {"a": 6.89, "b": 10.8, "gamma": 101.4}}}, "ground_state": {"method": "r²SCAN", "program": "dft", "energy_above_hull_meV_per_atom": 49, "magnetic_order": "none"}, "notes_on_the_results": {"notes": ["Relaxing forms new Cu–Mg bonds of 2.64 Å.", "It moves Mg atoms by up to 2.2 Å, so the values are of a face that has rearranged, and may no longer end as it was cut.", "The cut breaks 5.5 Cu–Se (2.42 Å), 4.1 Mg–Se (2.59 to 2.61 Å) and 1.4 Mg–Te (2.79 Å) bonds per nm², for the two new faces together."]}, "run_times": {"this_property": ["The learned potential PET-OMat, first guess at the structure, which DFT may not use (8 atoms): 12 s on 4 vCPUs (AMD EPYC).", "The learned potential PET-OMat, screening and relaxations of candidate slabs, 3 runs (at most 128 atoms): from 57 s (1 face) to 3.0 min (13 faces) on 16 vCPUs (AMD EPYC), summing to 5.0 min.", "r²SCAN single point, 19 runs: from 13 s (32 atoms, 16 k-points, cell with vacuum) to 6.0 min (64 atoms, 48 k-points, cell with vacuum) on 16 vCPUs, summing to 33 min.", "r²SCAN single point, 6 runs: from 14 s (8 atoms, 80 k-points) to 63 s (24 atoms, 16 k-points, cell with vacuum) on 4 vCPUs (Intel Xeon), summing to 3.9 min.", "r²SCAN relaxation in a fixed cell (24 atoms, 9 k-points, cell with vacuum, 4 steps): 34 s on 4 vCPUs (AMD EPYC 9R45).", "r²SCAN relaxation in a fixed cell, 5 runs (cell with vacuum): from 35 s (32 atoms, 9 k-points, 4 steps) to 87 s (48 atoms, 6 k-points, 6 steps) on 16 vCPUs, summing to 4.8 min.", "r²SCAN single point with band energies, 3 runs (cell with vacuum): from 40 s (32 atoms, 16 k-points, bands at 38 k-points) to 3.3 min (64 atoms, 6 k-points, bands at 17 k-points) on 16 vCPUs, summing to 5.1 min.", "r²SCAN single point with band energies, 2 runs (8 atoms, bands at 1 k-point): 10 s (45 k-points) and 14 s (75 k-points) on 4 vCPUs (Intel Xeon).", "HSE06 single point with band energies (8 atoms, 75 k-points, bands at 4 k-points): 34 s on 16 vCPUs (AMD EPYC).", "HSE06 single point, 3 runs (cell with vacuum): from 86 s (24 atoms, 9 k-points) to 2.7 min (48 atoms, 4 k-points) on 16 vCPUs (Intel Xeon), summing to 6.5 min.", "Together these used 15 vCPU-hours.", "These runs were for 5 cuts of its faces together."]}}